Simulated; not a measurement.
{"formula": "Ba2BiAlO6", "space_group": "Fm-3m", "property": "relaxed structure and formation energy", "method": {"name": "r²SCAN", "program": "dft", "known_error": "On oxides and halides in our tests, it missed measured formation enthalpies by 0.07 eV per atom and volumes by 1% on average. Its competing phases and elements may have used any of our builds. Put on one zero, their energies agreed within 0.13 meV per atom in nine of ten, but about one magnetic run in fifty ended in another state."}, "notes": ["A learned potential took the relaxation's first steps, and DFT finished it. No distortion of lower symmetry was looked for, except any that an order of spins or orbitals brings, so the crystal may be unstable against one.", "The values with spin–orbit coupling rest on a further run, with no atom moved. All the others leave it out. In our tests on four compounds of Pb, formation energies lay 0.12 eV per atom below measured enthalpies on average without the coupling, and 0.03 below with it.", "The hull is built from a list of measured and predicted phases of these elements, in the same method. Most of those were relaxed by a learned potential and then loosely by DFT, which in a few left the potential's cell as it was.", "Without spin–orbit coupling, which lowers free atoms of Tl, Pb, Bi and Po, the cohesive energy is too high.", "The formation energy is relative to bcc Ba, rhombohedral Bi, fcc Al and O₂ molecules.", "Our list of phases has no other structure of this formula, so none was compared."], "caution": "Some of these results are doubtful; see the notes after them.", "structure": {"cell": {"a": 8.128}, "sites": [["Ba", "8c", 0.25, 0.25, 0.25], ["Bi", "4a", 0, 0, 0], ["Al", "4b", 0.5, 0.5, 0.5], ["O", "24e", 0.2597, 0, 0]], "relaxed_in": "r²SCAN", "before_relaxation": {"source": "a calculated one from the Alexandria database", "space_group": "Fm-3m", "cell": {"a": 8.25}, "sites": [["Ba", "8c", 0.25, 0.25, 0.25], ["Bi", "4a", 0, 0, 0], ["Al", "4b", 0.5, 0.5, 0.5], ["O", "24e", 0.2611, 0, 0]]}}, "values": {"formation_energy_eV_per_atom": -2.447, "energy_above_hull_meV_per_atom": 27, "cohesive_energy_eV_per_atom": 5.15, "band_gap_eV": 0.27, "gap_is_direct": true, "least_direct_gap_eV": 0.27, "density_g_per_cm3": 7.5, "volume_Å3_per_atom": 13.42, "magnetic_order": "none", "formation_energy_with_spin_orbit_eV_per_atom": -2.4, "band_gap_with_spin_orbit_eV": 0.31, "least_direct_gap_with_spin_orbit_eV": 0.31, "dimensions_of_bonding": 3, "is_polar": false, "nearest_neighbours_Å": {"Al–O": 1.95, "Bi–O": 2.11, "Ba–O": 2.87}, "neighbours": {"Ba": "12 O at 2.87 Å [BaO₁₂ cuboctahedron]", "Bi": "6 O at 2.11 Å [BiO₆ octahedron]", "Al": "6 O at 1.95 Å [AlO₆ octahedron]", "O": "1 Al at 1.95 Å, 1 Bi at 2.11 Å (Al–O–Bi 180°) and 4 Ba at 2.87 Å"}, "shortest_distances_of_other_pairs_Å": {"Ba–Bi": 3.52, "Ba–Al": 3.52}, "lowest_mixture_of_other_formulas": [{"formula": "Ba4Bi2O9", "space_group": "P-1", "share_of_atoms": 0.375, "formation_energy_eV_per_atom": -2.152, "structure_is_by_analogy": true}, {"formula": "BaAl2O4", "space_group": "P6_3", "share_of_atoms": 0.35, "formation_energy_eV_per_atom": -3.326, "structure_is_from": "the Materials Project"}, {"formula": "Ba2Bi2O7", "space_group": "Imma", "share_of_atoms": 0.275, "formation_energy_eV_per_atom": -1.831, "structure_is_by_analogy": true}], "energy_above_that_mixture_meV_per_atom": 27}, "notes_on_the_results": {"notes": ["With a gap as narrow as this crystal's, r²SCAN can put the wrong valley lowest, as it does in Ge.", "Through its 12 O, Ba shares faces with 6 Ba, 4 Bi and 4 Al, and corners with 12 Ba. Through its 6 O, Bi shares faces with 8 Ba, and corners with 6 Al. Through its 6 O, Al shares faces with 8 Ba, and corners with 6 Bi.", "No moments survive from a start with parallel spins.", "The band gap is direct, at Γ.", "Spin–orbit coupling changes the gap by at most a third, and on average narrows the direct gaps by under a third of the least one, so the bands are taken not to be inverted by it.", "In r²SCAN, a gap as narrow as this crystal's is often half the real one, or less."]}, "run_times": {"relaxation_and_ground_state": ["The learned potential PET-MAD, first guess at the structure, which DFT may not use (10 atoms): 10 s on 4 vCPUs (AMD EPYC).", "r²SCAN single point, 5 runs (10 atoms): from 5 s (5×5×5 k-mesh, light settings) to 8 s (7×7×7 k-mesh) on 4 vCPUs (AMD EPYC), summing to 31 s.", "r²SCAN relaxation (10 atoms, 5×5×5 k-mesh, 5 steps): 9 s on 4 vCPUs (AMD EPYC).", "r²SCAN single point with band energies, 2 runs (10 atoms, 6×6×6 k-mesh): 5 s (bands at 2 k-points) and 11 s (bands at 45 k-points) on 4 vCPUs (AMD EPYC).", "r²SCAN+SOC single point with band energies (10 atoms, 5×5×5 k-mesh, bands at 5 k-points): 9 s on 4 vCPUs (AMD EPYC).", "r²SCAN+SOC single point with band energies (10 atoms, 5×5×5 k-mesh, with a search for the band edges over many further k-points): 6 s on 16 vCPUs (AMD EPYC).", "Together these used 6.6 vCPU-minutes."]}}